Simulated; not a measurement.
{"formula": "KFe3(SO4)2(OH)6", "space_group": "R-3m", "property": "Raman spectrum", "method": {"name": "harmonic modes at Γ, from force constants by displacements in r²SCAN+U", "program": "The DFT code, with our own scripts for the modes and their symmetries", "known_error": "In our tests on 11 magnets with a gap, ten of them with a U, half of 62 measured Raman lines were met within 1.2%, and nine in ten within 3.8%."}, "notes": ["Only a few kinds of bond are examined in naming a mode's motion, so it may also stretch others.", "The magnetic order has less symmetry than the atoms, and the modes are averaged over its domains, so any splitting that it causes is left out.", "Scattering by magnons is left out.", "The remaining notes are on the crystal's structure and ground state.", "In our tests on oxides, the gap in r²SCAN with a U missed measured ones by 0.5 eV on average, and was about as often too wide as too narrow.", "r²SCAN+U can choose the wrong magnetic order, or give one to a crystal that really has none."], "caution": "The crystal's structure or ground state is in some doubt; see the notes after the results.", "structure": {"cell": {"a": 7.335, "c": 17.155}, "sites": [["K", "3a", 0, 0, 0], ["Fe", "9d", 0.5, 0, 0.5], ["H", "18h", 0.1366, 0.8634, 0.5552], ["S", "6c", 0, 0, 0.3092], ["O", "6c", 0, 0, 0.3947], ["O", "18h", 0.1103, 0.8897, 0.7199], ["O", "18h", 0.1273, 0.8727, 0.1356]], "relaxed_in": "r²SCAN+U (U = 2.5 eV on Fe)", "starting_structure": "a calculated one from the Materials Project"}, "values": {"lines_allowed_by_symmetry": 19, "strongest_line_cm-1": null, "strongest_line_percent_of_area": null, "strongest_line_efficiency_1e-9_per_cm_per_sr": null, "total_efficiency_1e-9_per_cm_per_sr": null, "lines": [{"frequency_cm-1": 136, "symmetry": "Eg", "kinetic_energy_and_motion": "O 69%, S 31%; shifts SO₄ groups"}, {"frequency_cm-1": 205, "symmetry": "Eg", "kinetic_energy_and_motion": "O 97%; shifts OH groups"}, {"frequency_cm-1": 223, "symmetry": "Eg", "kinetic_energy_and_motion": "O 99%; turns SO₄ groups"}, {"frequency_cm-1": 224, "symmetry": "A1g", "kinetic_energy_and_motion": "O 69%, S 30%; shifts SO₄ groups"}, {"frequency_cm-1": 293, "symmetry": "A1g", "kinetic_energy_and_motion": "O 94%; shifts OH groups"}, {"frequency_cm-1": 349, "symmetry": "Eg", "kinetic_energy_and_motion": "O 93%; shifts OH groups"}, {"frequency_cm-1": 427, "symmetry": "A1g", "kinetic_energy_and_motion": "O 93%; shifts OH groups"}, {"frequency_cm-1": 446, "symmetry": "Eg", "kinetic_energy_and_motion": "O 96%; bends SO₄ groups"}, {"frequency_cm-1": 555, "symmetry": "Eg", "kinetic_energy_and_motion": "O 69%, H 29%; stretches Fe–O"}, {"frequency_cm-1": 576, "symmetry": "Eg", "kinetic_energy_and_motion": "H 52%, O 44%; stretches Fe–O"}, {"frequency_cm-1": 613, "symmetry": "A1g", "kinetic_energy_and_motion": "O 81%, S 18%; bends SO₄ groups"}, {"frequency_cm-1": 637, "symmetry": "Eg", "kinetic_energy_and_motion": "O 61%, H 20%, S 19%; bends SO₄ groups"}, {"frequency_cm-1": 786, "symmetry": "A1g", "kinetic_energy_and_motion": "H 96%; turns OH groups"}, {"frequency_cm-1": 995, "symmetry": "A1g", "kinetic_energy_and_motion": "O 99%; stretches S–O symmetrically"}, {"frequency_cm-1": 1019, "symmetry": "Eg", "kinetic_energy_and_motion": "H 76%, O 16%; turns OH groups"}, {"frequency_cm-1": 1099, "symmetry": "Eg", "kinetic_energy_and_motion": "O 49%, S 34%, H 17%; stretches S–O antisymmetrically"}, {"frequency_cm-1": 1144, "symmetry": "A1g", "kinetic_energy_and_motion": "O 55%, S 45%; stretches S–O antisymmetrically"}, {"frequency_cm-1": 3558, "symmetry": "Eg", "kinetic_energy_and_motion": "H 94%; stretches O–H"}, {"frequency_cm-1": 3598, "symmetry": "A1g", "kinetic_energy_and_motion": "H 94%; stretches O–H"}], "optical_modes_by_where_symmetry_allows_them": {"Raman": "8A1g + 11Eg", "infrared": "10A2u + 14Eu", "neither Raman nor infrared": "4A1u + 3A2g"}}, "ground_state": {"method": "r²SCAN+U", "program": "dft", "energy_above_hull_meV_per_atom": 0, "magnetic_order": "ferrimagnetic", "kind_of_order_is_decided_in_this_method": false}, "notes_on_the_results": {"notes": ["The lines' areas aren't calculated. The DFT code gives a magnet's only in a GGA, and in PBEsol without a U this one has no gap, or almost none.", "A separate calculation of its harmonic spectrum, by frozen waves, found no imaginary mode at its own wavevectors.", "The remaining notes are on the crystal's structure and ground state.", "Learned potentials relaxed some other structures of this formula and put them higher, and DFT didn't calculate them, so one may still be lower.", "The magnetic order is undecided, since the lowest states are too close to rank with confidence.", "The gap depends on the order: in r²SCAN+U and on the same k-points, another state, with opposed spins and no net moment, has a gap that is 0.34 eV wider.", "A non-collinear magnetic order, of which none was calculated, is likely to be lower.", "In its magnetic order, a distortion shifts atoms by up to 0.01 Å, which is averaged out in the structure that is given."]}, "run_times": {"this_property": ["r²SCAN+U finite-difference Γ-point phonons with their ground state (26 atoms, 60 k-points, spin-polarised): 9.4 min on 16 vCPUs (AMD EPYC).", "PBEsol single point (26 atoms, 48 k-points, spin-polarised): 31 s on 4 vCPUs (Intel Xeon).", "Together these used 2.5 vCPU-hours."]}}